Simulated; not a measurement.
{"formula": "ZnCr2SnO6", "space_group": "R3", "property": "Bader charges", "method": {"name": "r²SCAN+U (U = 1 eV on Cr), with Bader's analysis of the density", "program": "our DFT code", "known_error": "In our tests on over 100 crystals, our DFT code's and VASP's mean charges of an element differed by 0.01 e in the median, and by about 0.3 e at most, in perchlorates, where our DFT code's match a calculation with all the electrons."}, "notes": ["A Bader charge is not an oxidation state: in a salt it's usually smaller, and in an alloy it also counts how the atoms share the space.", "Our own script averages the atoms' charges, and gives any maximum of the density on a bond between two like atoms of a non-metal or metalloid to those atoms.", "The values leave out spin–orbit coupling.", "The remaining notes are on the crystal's structure and ground state.", "In our tests on oxides, the gap in r²SCAN with a U missed measured ones by 0.5 eV on average, and was about as often too wide as too narrow.", "r²SCAN+U can choose the wrong magnetic order, or give one to a crystal that really has none."], "values": {"mean_charges_e": {"Zn": 1.38, "Cr": 1.88, "Sn": 2.52, "O": -1.28}, "mean_basin_volumes_Å3": {"Zn": 9.2, "Cr": 7.8, "Sn": 10.2, "O": 11.7}}, "structure": {"cell": {"a": 5.142, "c": 13.744}, "sites": [["Zn", "3a", 0, 0, 0], ["Cr", "3a", 0, 0, 0.2149], ["Cr", "3a", 0, 0, 0.7165], ["Sn", "3a", 0, 0, 0.5111], ["O", "9b", 0.0388, 0.6853, 0.7877], ["O", "9b", 0.047, 0.3574, 0.2858]], "relaxed_in": "r²SCAN+U (U = 1 eV on Cr)", "starting_structure": "a calculated one from the Alexandria database"}, "ground_state": {"method": "r²SCAN+U", "program": "our DFT code", "energy_above_hull_meV_per_atom": 104, "magnetic_order": "ferromagnetic"}, "run_times": {"this_property": ["Our DFT code, r²SCAN+U single point with Bader charges (10 atoms, 8×8×8 k-mesh, spin-polarised): 26 s on 16 vCPUs (AMD EPYC)."]}}